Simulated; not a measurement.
{"series": "Zr on Ga in α-Ga₂O₃", "what_changes": "the dopant's concentration, and with it the shape of its ordered array", "about": "These values are gathered from the members' own records, and the series may have further members that aren't given here. A pair of members is compared in the methods that have both. The methods disagree on it if two put it in opposite orders, each by more than any stated margin, and it's otherwise too close to tell if one is within that margin. Signs are counted likewise. A percentage is null where the mean size is within the margin. Agreement between methods doesn't show that they're right.", "quantities": [{"quantity": "free electrons for each dopant, with holes negative", "methods_and_checks": ["Plane-wave PAW calculations in VASP 6.6.1 (our patched build) of ordered supercells with the undoped lattice, on r²SCAN's structures (with rVV10 in a layered host), with no spin–orbit coupling. Our own script unfolds their bands onto the host's."], "members": [{"member": "1.56% of the Ga sites (6.5×10²⁰ cm⁻³)", "r²SCAN": 1.0, "LAK": 1.0}, {"member": "3.12% of the Ga sites (1.3×10²¹ cm⁻³)", "HSE06": 1.0, "r²SCAN": 1.0, "LAK": 1.0}, {"member": "6.25% of the Ga sites (2.6×10²¹ cm⁻³)", "note": "In TASK its own states pin the Fermi level, so its carriers are a rough estimate, which is very sensitive to its bonds and the k-mesh. In LAK its free carriers couldn't be counted reliably. In HSE06, r²SCAN and TASK its effect on the Fermi level is uncertain. In r²SCAN it mixes so much with the band that its mass is rough.", "HSE06": 1.0, "r²SCAN": 1.0}]}, {"quantity": "the change in the gap between the host's band edges, at the undoped lattice, in eV", "methods_and_checks": ["Plane-wave PAW calculations in VASP 6.6.1 (our patched build) of ordered supercells with the undoped lattice, on r²SCAN's structures (with rVV10 in a layered host), with no spin–orbit coupling. Our own script unfolds their bands onto the host's. None of these functionals has the carriers' dynamical screening, which narrows a real doped crystal's gap, and only the hybrid has part of their exchange. The gap's narrowing by carriers missed our check: for Si in β-Ga₂O₃ and Zn in GaAs, HSE06 gave only about 12% of that inferred from measurements, and the meta-GGAs about 5%. For 11 isovalent dopants in tetrahedral hosts and In₂O₃, HSE06's change of gap, with the lattice free, always had the measured sign, and a median error of 0.02 eV, or 18% (15 to 34% in the meta-GGAs). It missed our check on the differences between one host's dopants. The array's shape matters. For 147 dopants in two shapes of cell, scaled to one concentration, r²SCAN's change of gap differed by a median of 0.012 eV (28% of it), and for one in ten by over 0.04 eV, or more than its own size. The edges are the host's own, at 0.45 of the way from Γ to X and at Γ, and each is the mean of any states that the dopant splits, at one k-point of the cell. Its own states, a split-off one or another valley may lie further into the gap."], "members": [{"member": "1.56% of the Ga sites (6.5×10²⁰ cm⁻³)", "r²SCAN": 0.059, "TASK": 0.05, "LAK": 0.06}, {"member": "3.12% of the Ga sites (1.3×10²¹ cm⁻³)", "HSE06": 0.007, "r²SCAN": 0.127, "TASK": 0.109, "LAK": 0.129}, {"member": "6.25% of the Ga sites (2.6×10²¹ cm⁻³)", "note": "In TASK its own states pin the Fermi level, so its carriers are a rough estimate, which is very sensitive to its bonds and the k-mesh. In LAK its free carriers couldn't be counted reliably. In HSE06, r²SCAN and TASK its effect on the Fermi level is uncertain. In r²SCAN it mixes so much with the band that its mass is rough.", "HSE06": 0.061, "r²SCAN": 0.27, "TASK": 0.239, "LAK": 0.276}], "agreement": {"margin": 0.01, "all methods": {"on_each_member's_sign": {"agree": 2, "disagree": 0, "too_close_to_tell": 1}, "on_each_pair's_order": {"agree": 3, "disagree": 0}}, "TASK against r²SCAN": {"on_each_member's_sign": {"agree": 3, "disagree": 0}, "on_each_pair's_order": {"agree": 3, "disagree": 0}, "mean_difference": -0.0193, "mean_absolute_difference_as_percent_of_the_mean_size": 12.7, "mean_absolute_difference_in_changes_between_members_as_percent_of_their_mean_size": 10.4}, "LAK against r²SCAN": {"on_each_member's_sign": {"agree": 3, "disagree": 0}, "on_each_pair's_order": {"agree": 3, "disagree": 0}, "mean_difference": 0.003, "mean_absolute_difference_as_percent_of_the_mean_size": 2.0, "mean_absolute_difference_in_changes_between_members_as_percent_of_their_mean_size": 2.4}, "HSE06 against r²SCAN": {"on_each_member's_sign": {"agree": 1, "disagree": 0, "too_close_to_tell": 1}, "on_each_pair's_order": {"agree": 1, "disagree": 0}, "mean_difference": -0.165, "mean_absolute_difference_as_percent_of_the_mean_size": 82.9, "mean_absolute_difference_in_changes_between_members_as_percent_of_their_mean_size": 62.2}}}, {"quantity": "the change in the gap once the lattice is free, in eV", "methods_and_checks": ["Plane-wave PAW calculations in VASP 6.6.1 (our patched build) of ordered supercells with the undoped lattice, on r²SCAN's structures (with rVV10 in a layered host), with no spin–orbit coupling. Our own script unfolds their bands onto the host's. None of these functionals has the carriers' dynamical screening, which narrows a real doped crystal's gap, and only the hybrid has part of their exchange. The gap's narrowing by carriers missed our check: for Si in β-Ga₂O₃ and Zn in GaAs, HSE06 gave only about 12% of that inferred from measurements, and the meta-GGAs about 5%. For 11 isovalent dopants in tetrahedral hosts and In₂O₃, HSE06's change of gap, with the lattice free, always had the measured sign, and a median error of 0.02 eV, or 18% (15 to 34% in the meta-GGAs). It missed our check on the differences between one host's dopants. The array's shape matters. For 147 dopants in two shapes of cell, scaled to one concentration, r²SCAN's change of gap differed by a median of 0.012 eV (28% of it), and for one in ten by over 0.04 eV, or more than its own size. The edges are the host's own, at 0.45 of the way from Γ to X and at Γ, and each is the mean of any states that the dopant splits, at one k-point of the cell. Its own states, a split-off one or another valley may lie further into the gap. To that is added the undoped host's change of gap, in r²SCAN, under the strain that would free the doped cell."], "members": [{"member": "1.56% of the Ga sites (6.5×10²⁰ cm⁻³)", "r²SCAN": -0.046, "TASK": -0.055, "LAK": -0.044}, {"member": "3.12% of the Ga sites (1.3×10²¹ cm⁻³)", "HSE06": -0.199, "r²SCAN": -0.08, "TASK": -0.098, "LAK": -0.078}, {"member": "6.25% of the Ga sites (2.6×10²¹ cm⁻³)", "note": "In TASK its own states pin the Fermi level, so its carriers are a rough estimate, which is very sensitive to its bonds and the k-mesh. In LAK its free carriers couldn't be counted reliably. In HSE06, r²SCAN and TASK its effect on the Fermi level is uncertain. In r²SCAN it mixes so much with the band that its mass is rough.", "HSE06": -0.349, "r²SCAN": -0.139, "TASK": -0.171, "LAK": -0.134}], "agreement": {"margin": 0.01, "all methods": {"on_each_member's_sign": {"agree": 3, "disagree": 0}, "on_each_pair's_order": {"agree": 3, "disagree": 0}}, "TASK against r²SCAN": {"on_each_member's_sign": {"agree": 3, "disagree": 0}, "on_each_pair's_order": {"agree": 3, "disagree": 0}, "mean_difference": -0.0197, "mean_absolute_difference_as_percent_of_the_mean_size": 22.3, "mean_absolute_difference_in_changes_between_members_as_percent_of_their_mean_size": 24.7}, "LAK against r²SCAN": {"on_each_member's_sign": {"agree": 3, "disagree": 0}, "on_each_pair's_order": {"agree": 3, "disagree": 0}, "mean_difference": 0.003, "mean_absolute_difference_as_percent_of_the_mean_size": 3.4, "mean_absolute_difference_in_changes_between_members_as_percent_of_their_mean_size": 3.2}, "HSE06 against r²SCAN": {"on_each_member's_sign": {"agree": 2, "disagree": 0}, "on_each_pair's_order": {"agree": 1, "disagree": 0}, "mean_difference": -0.164, "mean_absolute_difference_as_percent_of_the_mean_size": 150.2, "mean_absolute_difference_in_changes_between_members_as_percent_of_their_mean_size": 154.2}}}, {"quantity": "the Fermi level's depth into the conduction band, in eV", "methods_and_checks": ["Plane-wave PAW calculations in VASP 6.6.1 (our patched build) of ordered supercells with the undoped lattice, on r²SCAN's structures (with rVV10 in a layered host), with no spin–orbit coupling. Our own script unfolds their bands onto the host's. The rise of the absorption edge, or of the Fermi level over the valence edge, missed our check: for 10 donors in oxides and GaN, HSE06's was always above the measured one, by a median of 0.24 eV, or 82%, and the meta-GGAs' by 0.23 to 0.29 eV. It had the right order in 39 of the 41 pairs of one lab's samples that differ by over 0.05 eV. Between two shapes of cell, for 120 donors and acceptors in r²SCAN, the dopant's effect on the Fermi level differed by a median of 0.006 eV (2% of its depth), and for one in ten by over 0.04 eV (9%). Its effect on the mass differed by under 4% of the mass for nine in ten."], "members": [{"member": "1.56% of the Ga sites (6.5×10²⁰ cm⁻³)", "r²SCAN": 0.867, "TASK": 0.808, "LAK": 0.848}, {"member": "3.12% of the Ga sites (1.3×10²¹ cm⁻³)", "HSE06": 1.285, "r²SCAN": 1.23, "TASK": 1.15, "LAK": 1.205}, {"member": "6.25% of the Ga sites (2.6×10²¹ cm⁻³)", "note": "In TASK its own states pin the Fermi level, so its carriers are a rough estimate, which is very sensitive to its bonds and the k-mesh. In LAK its free carriers couldn't be counted reliably. In HSE06, r²SCAN and TASK its effect on the Fermi level is uncertain. In r²SCAN it mixes so much with the band that its mass is rough.", "HSE06": 1.737, "r²SCAN": 1.595, "TASK": 1.563}], "agreement": {"margin": 0.03, "all methods": {"on_each_member's_sign": {"agree": 3, "disagree": 0}, "on_each_pair's_order": {"agree": 3, "disagree": 0}}, "TASK against r²SCAN": {"on_each_member's_sign": {"agree": 3, "disagree": 0}, "on_each_pair's_order": {"agree": 3, "disagree": 0}, "mean_difference": -0.057, "mean_absolute_difference_as_percent_of_the_mean_size": 4.6, "mean_absolute_difference_in_changes_between_members_as_percent_of_their_mean_size": 6.6}, "LAK against r²SCAN": {"on_each_member's_sign": {"agree": 2, "disagree": 0}, "on_each_pair's_order": {"agree": 1, "disagree": 0}, "mean_difference": -0.022, "mean_absolute_difference_as_percent_of_the_mean_size": 2.1, "mean_absolute_difference_in_changes_between_members_as_percent_of_their_mean_size": 1.7}, "HSE06 against r²SCAN": {"on_each_member's_sign": {"agree": 2, "disagree": 0}, "on_each_pair's_order": {"agree": 1, "disagree": 0}, "mean_difference": 0.0985, "mean_absolute_difference_as_percent_of_the_mean_size": 7.0, "mean_absolute_difference_in_changes_between_members_as_percent_of_their_mean_size": 23.8}}}, {"quantity": "the electrons' optical mass, in free electron masses", "methods_and_checks": ["Plane-wave PAW calculations in VASP 6.6.1 (our patched build) of ordered supercells with the undoped lattice, on r²SCAN's structures (with rVV10 in a layered host), with no spin–orbit coupling. Our own script unfolds their bands onto the host's. The masses missed our check against measured plasma energies: for 10 pairs of host and dopant, HSE06's median error was 32%, and the meta-GGAs' 19 to 34%. In HSE06, Mo in In₂O₃ got no mass, and counts as a miss. P in Ge was within 1%, Sn in In₂O₃ about 10% too light, C in GaAs 45% too heavy, and Nb in SrTiO₃ 65% too light. Two labs' masses for Al in ZnO themselves differ by a factor of 1.8. Between two shapes of cell, for 120 donors and acceptors in r²SCAN, the dopant's effect on the Fermi level differed by a median of 0.006 eV (2% of its depth), and for one in ten by over 0.04 eV (9%). Its effect on the mass differed by under 4% of the mass for nine in ten."], "members": [{"member": "1.56% of the Ga sites (6.5×10²⁰ cm⁻³)", "r²SCAN": 0.379, "TASK": 0.394, "LAK": 0.382}, {"member": "3.12% of the Ga sites (1.3×10²¹ cm⁻³)", "HSE06": 0.427, "r²SCAN": 0.459, "TASK": 0.499, "LAK": 0.467}, {"member": "6.25% of the Ga sites (2.6×10²¹ cm⁻³)", "note": "In TASK its own states pin the Fermi level, so its carriers are a rough estimate, which is very sensitive to its bonds and the k-mesh. In LAK its free carriers couldn't be counted reliably. In HSE06, r²SCAN and TASK its effect on the Fermi level is uncertain. In r²SCAN it mixes so much with the band that its mass is rough.", "HSE06": 0.621, "r²SCAN": 0.792}], "agreement": {"margin": 0.05, "all methods": {"on_each_member's_sign": {"agree": 3, "disagree": 0}, "on_each_pair's_order": {"agree": 2, "disagree": 0}}, "TASK against r²SCAN": {"on_each_member's_sign": {"agree": 2, "disagree": 0}, "on_each_pair's_order": {"agree": 1, "disagree": 0}, "mean_difference": 0.0275, "mean_absolute_difference_as_percent_of_the_mean_size": 6.6, "mean_absolute_difference_in_changes_between_members_as_percent_of_their_mean_size": 31.2}, "LAK against r²SCAN": {"on_each_member's_sign": {"agree": 2, "disagree": 0}, "on_each_pair's_order": {"agree": 1, "disagree": 0}, "mean_difference": 0.0055, "mean_absolute_difference_as_percent_of_the_mean_size": 1.3, "mean_absolute_difference_in_changes_between_members_as_percent_of_their_mean_size": 6.3}, "HSE06 against r²SCAN": {"on_each_member's_sign": {"agree": 2, "disagree": 0}, "on_each_pair's_order": {"agree": 1, "disagree": 0}, "mean_difference": -0.102, "mean_absolute_difference_as_percent_of_the_mean_size": 16.2, "mean_absolute_difference_in_changes_between_members_as_percent_of_their_mean_size": 41.7}}}, {"quantity": "the electrons' optical mass over that of the undoped host's rigid bands with as many, less one, in %", "methods_and_checks": ["Plane-wave PAW calculations in VASP 6.6.1 (our patched build) of ordered supercells with the undoped lattice, on r²SCAN's structures (with rVV10 in a layered host), with no spin–orbit coupling. Our own script unfolds their bands onto the host's. Between two shapes of cell, for 120 donors and acceptors in r²SCAN, the dopant's effect on the Fermi level differed by a median of 0.006 eV (2% of its depth), and for one in ten by over 0.04 eV (9%). Its effect on the mass differed by under 4% of the mass for nine in ten."], "members": [{"member": "1.56% of the Ga sites (6.5×10²⁰ cm⁻³)", "r²SCAN": 1.0, "TASK": 2.0, "LAK": 2.0}, {"member": "3.12% of the Ga sites (1.3×10²¹ cm⁻³)", "HSE06": 1.0, "r²SCAN": 5.0, "TASK": 12.0, "LAK": 7.0}, {"member": "6.25% of the Ga sites (2.6×10²¹ cm⁻³)", "note": "In TASK its own states pin the Fermi level, so its carriers are a rough estimate, which is very sensitive to its bonds and the k-mesh. In LAK its free carriers couldn't be counted reliably. In HSE06, r²SCAN and TASK its effect on the Fermi level is uncertain. In r²SCAN it mixes so much with the band that its mass is rough.", "HSE06": 21.0, "r²SCAN": 47.0}], "agreement": {"margin": 8.0, "all methods": {"on_each_member's_sign": {"agree": 1, "disagree": 0, "too_close_to_tell": 2}, "on_each_pair's_order": {"agree": 1, "disagree": 0, "too_close_to_tell": 1}}, "TASK against r²SCAN": {"on_each_member's_sign": {"agree": 0, "disagree": 0, "too_close_to_tell": 2}, "on_each_pair's_order": {"agree": 0, "disagree": 0, "too_close_to_tell": 1}, "mean_difference": 4.0, "mean_absolute_difference_as_percent_of_the_mean_size": null, "mean_absolute_difference_in_changes_between_members_as_percent_of_their_mean_size": null}, "LAK against r²SCAN": {"on_each_member's_sign": {"agree": 0, "disagree": 0, "too_close_to_tell": 2}, "on_each_pair's_order": {"agree": 0, "disagree": 0, "too_close_to_tell": 1}, "mean_difference": 1.5, "mean_absolute_difference_as_percent_of_the_mean_size": null, "mean_absolute_difference_in_changes_between_members_as_percent_of_their_mean_size": null}, "HSE06 against r²SCAN": {"on_each_member's_sign": {"agree": 1, "disagree": 0, "too_close_to_tell": 1}, "on_each_pair's_order": {"agree": 1, "disagree": 0}, "mean_difference": -15.0, "mean_absolute_difference_as_percent_of_the_mean_size": 57.7, "mean_absolute_difference_in_changes_between_members_as_percent_of_their_mean_size": 52.4}}}, {"quantity": "the lattice's mean linear strain over the dopants' density, in Å³", "methods_and_checks": ["r²SCAN in VASP 6.6.1 (our patched build): the stress of an ordered supercell, relaxed at the undoped lattice, over the host's stiffness. Against measured lattices, for 17 dopants in Si, Ge, diamond, GaAs, GaSb and two oxides, the median error in the strain over the dopants' density was 0.25 Å³, or 9%, with every sign right, which passed our check. In those oxides, Nb's in SrTiO₃ was 1% too large, and Sn's in In₂O₃ 37% too small. It has no layered host."], "members": [{"member": "1.56% of the Ga sites (6.5×10²⁰ cm⁻³)", "r²SCAN": 4.77}, {"member": "3.12% of the Ga sites (1.3×10²¹ cm⁻³)", "r²SCAN": 4.73}, {"member": "6.25% of the Ga sites (2.6×10²¹ cm⁻³)", "note": "In TASK its own states pin the Fermi level, so its carriers are a rough estimate, which is very sensitive to its bonds and the k-mesh. In LAK its free carriers couldn't be counted reliably. In HSE06, r²SCAN and TASK its effect on the Fermi level is uncertain. In r²SCAN it mixes so much with the band that its mass is rough.", "r²SCAN": 4.68}]}]}